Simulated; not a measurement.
{"formula": "V2Fe3Ru3", "space_group": "R3m", "property": "relaxed structure and formation energy", "method": {"name": "r²SCAN", "program": "dft", "known_error": "On magnetic metals in our tests, it missed measured formation enthalpies by 0.08 eV per atom and volumes by 2% on average. Its competing phases and elements may have used any of our builds. Put on one zero, their energies agreed within 0.13 meV per atom in nine of ten, but about one magnetic run in fifty ended in another state."}, "notes": ["A learned potential took the relaxation's first steps, and DFT finished it. No distortion of lower symmetry was looked for, except any that an order of spins or orbitals brings, so the crystal may be unstable against one.", "The hull is built from a list of measured and predicted phases of these elements, in the same method. Most of those were relaxed by a learned potential and then loosely by DFT, which in a few left the potential's cell as it was.", "In our tests the cohesive energies of 22 transition metals missed by 0.4 eV per atom on average, and a compound carries its elements' errors in proportion.", "The states at the Fermi level are averaged over about 0.1 eV.", "A label such as V1 counts that element's sites, in the structure's order.", "The formation energy is relative to bcc V, ferromagnetic bcc Fe and hcp Ru.", "Our list of phases has no other structure of this formula, so none was compared.", "r²SCAN puts the magnetic metals Cr, Fe and Co too low in energy beside many of their compounds, so one that has been made can seem unstable, most of all where that element is among its competing phases. In our tests, the formation energies of CoSb, Co₂P, Zr₂Co, HfCo₂, FeGe, FeSi and Cr₃Si lay about 0.1 to 0.2 eV per atom above measured ones, but those of Pt's alloys with Cr or Fe (CrPt₃, FePt, FePt₃ and Fe₃Pt) lay about as far below.", "The calculation leaves out spin–orbit coupling, which is strong on Ru, and can change or remove the moments, and with them the order and any gap.", "r²SCAN can give a metal moments that are too large, or that the real one lacks, and can choose the wrong order."], "structure": {"cell": {"a": 4.186, "c": 20.489}, "sites": [["V", "3a", 0, 0, 0], ["V", "3a", 0, 0, 0.4983], ["Fe", "3a", 0, 0, 0.124], ["Fe", "3a", 0, 0, 0.2469], ["Fe", "3a", 0, 0, 0.7507], ["Ru", "3a", 0, 0, 0.3748], ["Ru", "3a", 0, 0, 0.6246], ["Ru", "3a", 0, 0, 0.8736]], "relaxed_in": "r²SCAN", "before_relaxation": {"source": "a calculated one from the Alexandria database", "space_group": "R3m", "cell": {"a": 4.201, "c": 20.551}, "sites": [["V", "3a", 0, 0, 0], ["V", "3a", 0, 0, 0.4971], ["Fe", "3a", 0, 0, 0.1231], ["Fe", "3a", 0, 0, 0.2454], ["Fe", "3a", 0, 0, 0.7505], ["Ru", "3a", 0, 0, 0.3736], ["Ru", "3a", 0, 0, 0.6237], ["Ru", "3a", 0, 0, 0.8731]]}}, "values": {"formation_energy_eV_per_atom": -0.183, "energy_above_hull_meV_per_atom": 15, "cohesive_energy_eV_per_atom": 5.46, "band_gap_eV": 0.0, "states_at_fermi_level_per_eV_per_atom": 0.22, "unenhanced_sommerfeld_coefficient_mJ_per_K2_per_mol_of_atoms": 0.52, "density_g_per_cm3": 9.17, "volume_Å3_per_atom": 12.95, "magnetic_order": "ferrimagnetic", "kind_of_order_is_decided_in_this_method": true, "net_moment_μB_per_formula_unit": 9.65, "dimensions_of_bonding": 3, "is_polar": true, "nearest_neighbours_Å": {"Fe–Fe": 2.52, "Fe–Ru": 2.52, "V–Ru": 2.53, "V–Fe": 2.54}, "neighbours": {"V1": "7 Fe (1 at 2.54, 3 at 2.97 and 3 at 3.00 Å) and 7 Ru (3 at 2.56, 3 at 2.57 and 1 at 2.59 Å)", "V2": "5 Ru (1 at 2.53, 3 at 2.57 and 1 at 2.59 Å) and 9 Fe (3 at 2.56, 3 at 2.93 and 3 at 2.94 Å)", "Fe1": "4 Fe (1 at 2.52 and 3 at 2.55 Å), 4 V (1 at 2.54 and 3 at 2.56 Å) and 6 Ru (3 at 2.95 and 3 at 2.96 Å)", "Fe2": "1 Fe at 2.52 Å, 7 Ru (3 at 2.55, 3 at 2.58 and 1 at 2.62 Å) and 6 V (3 at 2.94 and 3 at 3.00 Å)", "Fe3": "5 Ru (1 at 2.52, 3 at 2.57 and 1 at 2.58 Å), 3 Fe at 2.55 Å and 6 V (3 at 2.93 and 3 at 2.97 Å)", "Ru1 and Ru3": "4 V at 2.53 to 2.59 Å, 7 Fe (4 at 2.52 to 2.62 and 3 at 2.95 to 2.96 Å) and 3 Ru at 2.96 to 2.97 Å", "Ru2": "4 V (3 at 2.57 and 1 at 2.59 Å), 4 Fe at 2.58 Å and 6 Ru (3 at 2.96 and 3 at 2.97 Å)"}, "lowest_mixture_of_other_formulas": [{"formula": "VFeRu2", "space_group": "Fm-3m", "share_of_atoms": 0.692, "formation_energy_eV_per_atom": -0.219, "structure_is_from": "the Materials Project"}, {"formula": "VFe7", "space_group": "I4/mmm", "share_of_atoms": 0.231, "formation_energy_eV_per_atom": -0.08, "structure_is_from": "our own calculations"}, {"formula": "V5Ru3", "space_group": "Cmmm", "share_of_atoms": 0.077, "formation_energy_eV_per_atom": -0.367, "structure_is_from": "Alexandria"}], "energy_above_that_mixture_meV_per_atom": 15}, "notes_on_the_results": {"notes": ["Its electrons could fill whole bands, but these overlap the next by at least 1.20 eV."]}, "run_times": {"relaxation_and_ground_state": ["The learned potential PET-OMat, first guess at the structure, which DFT may not use (8 atoms): 10 s on 4 vCPUs (AMD EPYC).", "r²SCAN single point (8 atoms, 108 k-points, spin-polarised): 46 s on 4 vCPUs (Intel Xeon).", "r²SCAN relaxation, 4 runs (spin-polarised): from 14 s (8 atoms, 392 k-points, 6 steps) to 26 s (8 atoms, 864 k-points, 4 steps) on 16 vCPUs, summing to 74 s.", "r²SCAN single point, 13 runs: from 13 s (8 atoms, 338 k-points, light settings) to 74 s (8 atoms, 864 k-points, spin-polarised) on 4 vCPUs (Intel Xeon), summing to 5.5 min.", "r²SCAN single point, 10 runs (spin-polarised): from 13 s (16 atoms, 196 k-points, light settings) to 35 s (16 atoms, 432 k-points) on 16 vCPUs, summing to 3.6 min.", "r²SCAN single point with band energies (8 atoms, 864 k-points, bands at 213 k-points, spin-polarised): 23 s on 16 vCPUs (Intel Xeon).", "Together these used 1.8 vCPU-hours."]}}